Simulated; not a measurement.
{"conductor": "Ta (bcc)", "space_group": "Im-3m (229)", "shape": "a free-standing (110) film", "atoms_in_the_bare_cut's_repeat": "Ta5", "cover_on_the_upper_face": "Cl", "nominal_thickness_nm_at_r²SCAN's_lattice": 1.17, "series": ["The (110) films of Ta (bcc), with Cl on the upper face", "Covers on the 1.17 nm (110) film of Ta (bcc)"], "about": "The ballistic conductance counts the channels that are open along the current, with the atoms at rest. It's the most that this perfect periodic structure could pass, with ideal contacts, and isn't a resistivity: a real line conducts far less once it's longer than a mean free path, and roughness can scatter its surface's states most.", "method": "Plane-wave PAW DFT in VASP, in r²SCAN, PBEsol, RPBE and PBEsol+SOC, at 450 eV, with the datasets Cl and Ta_pv, about 13 Å of vacuum and no dipole correction. The structure is r²SCAN's, and in PBEsol and RPBE it's scaled evenly to that method's own bulk volume, without being relaxed again. PBEsol+SOC adds spin–orbit coupling to PBEsol's converged potential, without further self-consistency. The self-consistent run, which gives the work function, has a Gaussian smearing of 0.06 eV, and k-points that span 60 Å or more. In its fixed potential we took the bands and their slopes at 140 k-points in r²SCAN. Our own script then continued each level linearly across its cell of that mesh, found the chemical potential at 300 K, and averaged the number of open channels over the electrons' energies. The bulk's values are calculated likewise, along the same direction. The nominal thickness is that of a layer that holds the conductor's atoms at the bulk's mean volume for an atom. The adsorption energy is over the bare film and half of a molecule of Cl2, at 0 K and with no zero-point energy, so a negative one binds. 1 fΩ m² is 10⁻¹⁵ Ω m², and one quantum is 77.5 µS.", "structure_found_by": "It's a flat cut through the crystal. It keeps r²SCAN's bulk lattice along its plane, in the shortest repeat. PBEsol relaxed all its atoms, both as cut and from a shaken start with no symmetry. The shaken one ended no lower, to within 4 meV, so r²SCAN then relaxed the other. Longer repeats and other packings weren't searched, so it needn't be the lowest form, and a real film might reconstruct or break up. One Cl atom in each 2 of those repeats was then set on the upper face at 6 places in turn, and the whole film was shaken and relaxed in PBEsol. Those ended up to 0.85 eV apart, and r²SCAN relaxed the lowest, in any symmetry that it nearly had and that cost it no energy. Other coverages, other orders and starts beneath the face weren't tried. The cover has one atom in every 2 repeats of the bare film, or 6.5 per nm². It's perfectly ordered, so it changes the bands but scatters nothing. Its atoms lie 3.3 Å apart, in rows that are 4.7 Å apart and run at 55° to [1-1-1] and 0° to [001]. r²SCAN's relaxation has 0.1 eV of smearing, and k-points that span 40 Å or more. With those it also tried a start with parallel moments and one with mixed signs. No moment of 0.1 μB stayed that lowers the cell by 3 meV, so the final runs start with no spin.", "tests": "Our sums gave free electrons' exact conductance within 1% in one, two and three dimensions, but they can miscount at a node or a small gap, usually upwards, unless the mesh there is very fine. Several metals' bulk conductances are within about 1% of those that a second code, our DFT code, gave by another method, and CoSi's and CuAl2's within 3%. A finer mesh moved most tested bulks' by at most about 1%. In seven films, of Cu, Ru, Mo, NiAl, MoP, CoSi and NbAs, a cutoff of 600 eV, 5 Å more vacuum, denser k-points or a finer mesh for the bands moved r²SCAN's conductance by at most 1.1%, its excess energy by 0.4% and its work function by 0.03 eV (0.7%). ", "lab_check": "The conductance hasn't been checked against measurements. The work functions missed our check, on 24 clean faces of ten elements, in films of 1.5 nm or more, against Derry, Kern and Worth's recommended values (as arXiv:1902.07811 quotes them). On average r²SCAN's were 0.28 eV (5.9%) off, PBEsol's 0.20 eV (4.2%) and RPBE's 0.41 eV (8.7%), mostly too low, where our mark was 5%. Their changes between faces were 38 to 43% off, against a mark of 35%, though about 89% had the right sign.", "results": {"r²SCAN": {"ballistic_conductance_along": {"[1-1-1]": {"in_quanta_of_2e2_over_h_per_nm_of_width": 16.4, "per_area_of_the_cross_section_per_fOhm_m2": 1.09, "the_bulk's_per_fOhm_m2": 1.71, "over_the_bulk's": 0.638, "over_the_bare_film's": 0.885, "quanta_with_the_chemical_potential_shifted_by_eV": {"-0.2": 17.8, "-0.1": 16.6, "+0.1": 15.8, "+0.2": 15.1}, "conductivity_over_the_bulk's_if_all_states_had_one_lifetime": 0.425}, "[001]": {"in_quanta_of_2e2_over_h_per_nm_of_width": 20.8, "per_area_of_the_cross_section_per_fOhm_m2": 1.38, "the_bulk's_per_fOhm_m2": 1.76, "over_the_bulk's": 0.784, "over_the_bare_film's": 0.894, "quanta_with_the_chemical_potential_shifted_by_eV": {"-0.2": 22.6, "-0.1": 21.4, "+0.1": 20.0, "+0.2": 19.5}, "conductivity_over_the_bulk's_if_all_states_had_one_lifetime": 0.666}}, "density_of_states_at_the_chemical_potential_per_eV_and_atom_of_the_conductor": 1.15, "the_bulk's_density_of_states": 1.22, "mean_of_the_two_faces'_work_functions_eV": 4.51, "adsorption_energy_eV_per_atom": -3.39}, "PBEsol": {"lengths_scaled_by": 0.992, "ballistic_conductance_along": {"[1-1-1]": {"in_quanta_of_2e2_over_h_per_nm_of_width": 16.9, "per_area_of_the_cross_section_per_fOhm_m2": 1.13, "the_bulk's_per_fOhm_m2": 1.8, "over_the_bulk's": 0.626, "over_the_bare_film's": 0.844, "quanta_with_the_chemical_potential_shifted_by_eV": {"-0.2": 17.6, "-0.1": 17.2, "+0.1": 16.0, "+0.2": 15.4}, "conductivity_over_the_bulk's_if_all_states_had_one_lifetime": 0.403}, "[001]": {"in_quanta_of_2e2_over_h_per_nm_of_width": 21.7, "per_area_of_the_cross_section_per_fOhm_m2": 1.45, "the_bulk's_per_fOhm_m2": 1.85, "over_the_bulk's": 0.782, "over_the_bare_film's": 0.863, "quanta_with_the_chemical_potential_shifted_by_eV": {"-0.2": 22.4, "-0.1": 22.3, "+0.1": 20.6, "+0.2": 19.8}, "conductivity_over_the_bulk's_if_all_states_had_one_lifetime": 0.65}}, "density_of_states_at_the_chemical_potential_per_eV_and_atom_of_the_conductor": 1.23, "the_bulk's_density_of_states": 1.26, "mean_of_the_two_faces'_work_functions_eV": 4.5, "adsorption_energy_eV_per_atom": -3.23}, "RPBE": {"lengths_scaled_by": 1.0092, "ballistic_conductance_along": {"[1-1-1]": {"in_quanta_of_2e2_over_h_per_nm_of_width": 16.2, "per_area_of_the_cross_section_per_fOhm_m2": 1.06, "the_bulk's_per_fOhm_m2": 1.69, "over_the_bulk's": 0.628, "over_the_bare_film's": 0.869, "quanta_with_the_chemical_potential_shifted_by_eV": {"-0.2": 17.5, "-0.1": 16.5, "+0.1": 15.6, "+0.2": 14.8}, "conductivity_over_the_bulk's_if_all_states_had_one_lifetime": 0.411}, "[001]": {"in_quanta_of_2e2_over_h_per_nm_of_width": 20.8, "per_area_of_the_cross_section_per_fOhm_m2": 1.37, "the_bulk's_per_fOhm_m2": 1.74, "over_the_bulk's": 0.785, "over_the_bare_film's": 0.895, "quanta_with_the_chemical_potential_shifted_by_eV": {"-0.2": 22.3, "-0.1": 21.5, "+0.1": 19.8, "+0.2": 19.1}, "conductivity_over_the_bulk's_if_all_states_had_one_lifetime": 0.657}}, "density_of_states_at_the_chemical_potential_per_eV_and_atom_of_the_conductor": 1.28, "the_bulk's_density_of_states": 1.33, "mean_of_the_two_faces'_work_functions_eV": 4.34, "adsorption_energy_eV_per_atom": -2.79}, "PBEsol+SOC": {"lengths_scaled_by": 0.992, "ballistic_conductance_along": {"[1-1-1]": {"in_quanta_of_2e2_over_h_per_nm_of_width": 16.7, "per_area_of_the_cross_section_per_fOhm_m2": 1.11, "the_bulk's_per_fOhm_m2": 1.81, "over_the_bulk's": 0.614, "over_the_bare_film's": 0.839, "quanta_with_the_chemical_potential_shifted_by_eV": {"-0.2": 17.5, "-0.1": 17.1, "+0.1": 15.7, "+0.2": 14.8}, "conductivity_over_the_bulk's_if_all_states_had_one_lifetime": 0.39}, "[001]": {"in_quanta_of_2e2_over_h_per_nm_of_width": 21.6, "per_area_of_the_cross_section_per_fOhm_m2": 1.44, "the_bulk's_per_fOhm_m2": 1.86, "over_the_bulk's": 0.774, "over_the_bare_film's": 0.855, "quanta_with_the_chemical_potential_shifted_by_eV": {"-0.2": 22.5, "-0.1": 22.3, "+0.1": 20.5, "+0.2": 19.2}, "conductivity_over_the_bulk's_if_all_states_had_one_lifetime": 0.641}}, "density_of_states_at_the_chemical_potential_per_eV_and_atom_of_the_conductor": 1.29, "the_bulk's_density_of_states": 1.3}}, "agreement_on_the_conductance_per_area": {"[1-1-1]": {"range_across_methods_as_percent_of_their_mean": 6, "it_is": "below the bulk's in every method"}, "[001]": {"range_across_methods_as_percent_of_their_mean": 6, "it_is": "below the bulk's in every method"}}, "inside_the_film": {"about": "In r²SCAN. The shares of the conductance along [1-1-1] weigh each state by its projections on the atoms' spheres, which favour d orbitals.", "layers": 5, "spacings_of_the_top_layers_in_the_bulk_and_here_A": [[2.34, 2.278], [2.34, 2.326], [2.34, 2.348]], "the_cover": {"atoms_per_nm2": 6.5, "height_over_the_conductor's_highest_atom_A": 1.84, "bonds_within_1.25_times_its_shortest_A": {"Ta": [2.57, 2.57, 2.58]}, "percent_of_the_conductance": 0.9}, "percent_of_the_conductance_by_layer_from_the_top": [["Ta2", 18.4], ["Ta2", 17.2], ["Ta2", 21.3], ["Ta2", 18.7], ["Ta2", 23.5]]}, "structure_in_r²SCAN": {"repeat_A": [[1.9103, 2.7016, 0.0], [-3.8206, 2.7016, 0.0]], "currents'_directions": {"[1-1-1]": [1.0, 0.0, 0.0], "[001]": [0.577, 0.816, 0.0]}, "atoms_A": [["Ta", 0.031, -0.034, 7.601], ["Ta", 0.99, 1.314, 9.823], ["Ta", 0.038, -0.039, 12.16], ["Ta", 0.988, 1.316, 14.497], ["Ta", 0.06, -0.055, 16.813], ["Ta", -0.919, 2.664, 7.59], ["Ta", 0.038, 4.014, 9.824], ["Ta", -0.917, 2.662, 12.182], ["Ta", 0.026, 4.022, 14.498], ["Ta", -0.974, 2.703, 16.738], ["Cl", 0.441, 1.703, 18.655]]}, "run_times": ["r²SCAN relaxation of a bulk crystal, in VASP, 2 runs (1 atoms): 11 to 31 s each on 16 vCPUs (AMD EPYC, Intel Xeon).", "r²SCAN bands of a bulk crystal, in VASP (1 atoms): 319 s on 16 vCPUs (Intel Xeon).", "PBEsol relaxation of a bulk crystal, in VASP, 2 runs (1 atoms): 5 to 12 s each on 16 vCPUs (AMD EPYC, Intel Xeon).", "PBEsol bands of a bulk crystal, in VASP (1 atoms): 77 s on 16 vCPUs (AMD EPYC).", "RPBE relaxation of a bulk crystal, in VASP, 2 runs (1 atoms): 8 to 14 s each on 16 vCPUs (AMD EPYC).", "RPBE bands of a bulk crystal, in VASP (1 atoms): 88 s on 16 vCPUs (AMD EPYC).", "PBEsol bands with spin–orbit coupling of a bulk crystal, in VASP (1 atoms): 309 s on 16 vCPUs (Intel Xeon).", "PBEsol relaxation of a film, in VASP, 9 runs (5 to 11 atoms): 88 to 1,318 s each on 16 vCPUs (AMD EPYC, Intel Xeon).", "r²SCAN relaxation of a film, in VASP, 2 runs (5 to 11 atoms): 324 to 802 s each on 16 vCPUs (AMD EPYC).", "r²SCAN single point of a film, in VASP, 5 runs (5 to 11 atoms): 133 to 1,315 s each on 16 vCPUs (AMD EPYC, Intel Xeon).", "r²SCAN bands of a film, in VASP, 2 runs (5 to 11 atoms): 869 to 1,677 s each on 16 vCPUs (AMD EPYC, Intel Xeon).", "r²SCAN single point of a bulk crystal, in VASP (1 atoms): 79 s on 16 vCPUs (AMD EPYC).", "PBEsol bands of a film, in VASP, 2 runs (5 to 11 atoms): 247 to 650 s each on 16 vCPUs (AMD EPYC, Intel Xeon).", "PBEsol single point of a bulk crystal, in VASP (1 atoms): 53 s on 16 vCPUs (AMD EPYC).", "RPBE bands of a film, in VASP, 2 runs (5 to 11 atoms): 304 to 700 s each on 16 vCPUs (AMD EPYC).", "RPBE single point of a bulk crystal, in VASP (1 atoms): 39 s on 16 vCPUs (AMD EPYC).", "PBEsol bands with spin–orbit coupling of a film, in VASP, 2 runs (5 to 11 atoms): 875 to 2,033 s each on 16 vCPUs (AMD EPYC).", "r²SCAN relaxation of a molecule, in VASP, 2 runs (2 atoms): 20 to 36 s each on 16 vCPUs (Intel Xeon).", "r²SCAN single point of a molecule, in VASP (2 atoms): 18 s on 16 vCPUs (AMD EPYC).", "PBEsol single point of a film, in VASP (5 atoms): 92 s on 16 vCPUs (AMD EPYC).", "PBEsol relaxation of a molecule, in VASP, 2 runs (2 atoms): 10 to 11 s each on 16 vCPUs (Intel Xeon).", "PBEsol single point of a molecule, in VASP (2 atoms): 6 s on 16 vCPUs (Intel Xeon).", "RPBE single point of a film, in VASP (5 atoms): 98 s on 16 vCPUs (AMD EPYC).", "RPBE relaxation of a molecule, in VASP, 2 runs (2 atoms): 8 to 14 s each on 16 vCPUs (AMD EPYC).", "RPBE single point of a molecule, in VASP (2 atoms): 9 s on 16 vCPUs (AMD EPYC)."]}